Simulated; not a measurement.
{"subject": "Diffusion of one O adatom on fcc Co(111)", "series": ["Adatoms on fcc Co(111), in which the adatom changes", "O adatoms on metals' close-packed faces, in which the substrate's metal changes"], "substrate": "The cell has Co₆₄ and one adatom, in 10.06 × 10.06 Å at 60°, and is 21.9 Å high. It was cut from the fcc crystal (a = 3.557 Å in RPBE), with close-packed rows along x, and its lowest 32 atoms are held. In RPBE the slab's moments of over 0.3 μB are all parallel. The clean slab was relaxed in each semilocal method, also from one random shake, which found nothing lower by over 0.02 eV. No other reconstruction was tried, whatever the real face does.", "method": {"RPBE": "Plane-wave PAW in the DFT code, with a cutoff of 510 eV (the middle of a smooth one), 3 × 3 k-points centred on Γ, Gaussian smearing of 0.15 eV extrapolated to zero, and a dipole correction. Spin is collinear, with a free moment. Each site and saddle is converged to 0.03 eV/Å on DFT's own forces, and each saddle's DFT curvature along its path is negative or nearly zero, unless a doubt says otherwise. Forces had an SCF tolerance of 1e-6 eV an atom, which is looser than the default. Each energy had the default, and the program's search for lower electronic states. In a magnetic slab that search keeps the order of the slab's moments.", "r²SCAN+rVV10": "Converged in the same way at its own lattice constant (-1.5%), with a cutoff of 570 eV. RPBE's points didn't give its barriers, so it had a search of its own, from those paths.", "search": "The learned potential PET-MAD-S v1.6.0, corrected to this case's 13 RPBE points, proposed the structures. From 6 unlike places it found 2 sites and traced 2 paths between sites. Exchange with the surface's atoms isn't covered. Every energy here is DFT's, but which sites a saddle joins, and the stability of each point in other directions, rest on that corrected potential.", "left_out": "The energies have no zero-point or thermal part, and no spin–orbit coupling. The cell is neutral, and the surface has no defects but those named."}, "known_errors": ["Against 87 measured barriers on flat faces, mostly of metals, r²SCAN+rVV10's median error is 26% (0.08 eV), more often too high than too low, which misses our mark of 20%. Between cases that share an adatom or a substrate and differ by over 0.1 eV, it has the right order in 169 of 186 pairs, with a mean error of 47% of the mean difference. The measurements have errors too, and those of different laboratories sometimes differ severalfold. On the 67 that all three have, the median errors are 25% in r²SCAN+rVV10, 26% in PBEsol and 19% in RPBE.", "Against 26 measured adsorption energies of metal atoms, nearly all on metals, r²SCAN+rVV10's median error is 26% (0.53 eV; always guessing the measured median gives 15%), and it binds too strongly in 21. That misses our mark of 10%.", "A harder search from other starts, begun on another potential, was made for 24 random cases of this sort. It changed none of 31 barriers by over 0.03 eV, and 2 more had a value in only one of the searches. Rearranged structures are only met by chance, and it met one over 0.1 eV below the usual search's lowest in 1 of those cases. In one its lowest site was 1.6 eV (20%) higher.", "In 15 random cases on flat metals, two more layers with a finer k-mesh and more vacuum changed barriers by a mean of 0.01 eV (2% of their mean size) and at most 0.03 eV, and adsorption energies by a mean of 0.04 eV (1% or less of their mean size) and at most 0.14 eV. In 1 case the larger cell gave no barrier. In one more the two cells' lowest sites were unlike structures, 2.8 eV apart.", "In 11 random cases on flat metals, a wider cell changed barriers by a mean of 0.01 eV (3% of their mean size) and at most 0.07 eV, and adsorption energies by a mean of 0.04 eV (1% of their mean size) and at most 0.11 eV. In one more the two cells' lowest sites were unlike structures, 1.1 eV apart."], "meanings": "An adsorption energy is from the clean slab and the free atom, and is negative where the atom binds. A barrier for hopping is the highest saddle on the lowest route that was found from the adatom's lowest site to a copy of it, less that site's energy. A structure counts as rearranged, and not as a site, if an atom of the slab has left its place, or if the adatom lies over 2 Å below where it would touch the slab from above (by covalent radii).", "energies_eV": {"barrier for hopping, in the easiest direction": {"RPBE": 0.31, "r²SCAN+rVV10": 0.294}, "adsorption energy": {"RPBE": -5.222, "r²SCAN+rVV10": -5.756}}, "rates_per_second": {"about": "At 25, 100, 250 and 400 °C, for crossing one copy of that saddle from the site that its barrier counts from, by transition-state theory with no tunnelling or recrossing. Every method takes RPBE's prefactors, which treat the adatom alone, on a held slab, as a quantum harmonic oscillator. The prefactors haven't been checked against measurements, and an error of 0.1 eV in a barrier changes a rate 49-fold at 25 °C and 5.6-fold at 400 °C.", "hopping, in the easiest direction": {"prefactor": "7.9e12, 7.8e12, 7.7e12, 7.7e12 (from vibrations of 10.3, 10.3 and 13.9 THz at the site, and 13.1 and 14.7 THz across the saddle)", "RPBE": "4.5e7, 5.1e8, 8.0e9, 3.7e10", "r²SCAN+rVV10": "8.4e7, 8.3e8, 1.1e10, 4.9e10"}}, "routes_in_RPBE": {"barrier for hopping, in the easiest direction": "Routes of this height span the whole plane. On the corrected potential one of them has 2 moves, of 1.5 and 1.5 Å, and advances by (-1.3, -2.2) Å."}, "sites_and_saddles_in_RPBE": {"lowest site": {"place": "an hcp hollow (above an atom of the second layer)", "nearest_neighbours_A": "3 Co at 1.87", "height_over_the_clean_slab's_outermost_atom_A": 1.2, "most_displaced_atom_of_the_slab": "Co, by 0.10 Å", "adatom's_Bader_charge_e": -0.96, "adatom's_Hirshfeld_moment_muB_along_the_top_layer's": 0.18, "change_in_the_work_function_eV": 0.14, "atoms_around_the_adatom_A": "O 0.00 0.00 0.00; Co 1.30 0.75 -1.12; Co 0.00 -1.51 -1.12; Co -1.30 0.75 -1.12; Co 0.00 0.00 -3.16; Co 2.56 -1.48 -1.21; Co -2.56 -1.48 -1.21; Co 0.00 2.95 -1.21; Co 3.78 0.73 -1.21; Co -1.26 -3.64 -1.21; Co 1.26 -3.64 -1.21; Co 2.52 2.91 -1.21; Co -3.78 0.73 -1.21; Co -2.52 2.91 -1.21; Co -1.25 -2.17 -3.17; Co 1.25 -2.17 -3.17; Co -1.26 2.17 -3.17; Co 2.51 0.00 -3.17; Co -2.51 0.00 -3.17; Co 1.26 2.17 -3.17"}, "saddle of the hop": {"energy_over_the_lowest_site_eV": 0.31, "place": "a bridge", "nearest_neighbours_A": "2 Co at 1.81", "height_over_the_clean_slab's_outermost_atom_A": 1.27, "most_displaced_atom_of_the_slab": "Co, by 0.13 Å", "adatom's_Bader_charge_e": -0.94, "adatom's_Hirshfeld_moment_muB_along_the_top_layer's": 0.25, "change_in_the_work_function_eV": 0.17, "adatom's_rough_share_of_the_motion_along_the_path": 0.88, "atoms_around_the_adatom_A": "O 0.00 0.00 0.00; Co 0.67 -1.19 -1.19; Co -0.70 1.17 -1.19; Co 1.88 1.08 -1.22; Co -1.89 -1.09 -1.21; Co 0.61 0.35 -3.22; Co 0.62 3.29 -1.28; Co 3.16 -1.11 -1.28; Co -0.64 -3.31 -1.29; Co -3.19 1.10 -1.29; Co -1.89 0.36 -3.23; Co -0.63 -1.82 -3.23; Co -1.91 3.27 -1.28; Co 1.88 -3.29 -1.28; Co 1.88 -1.82 -3.26; Co -0.64 2.54 -3.26"}, "other site 1": {"energy_over_the_lowest_site_eV": 0.042, "place": "an fcc hollow (above no atom of the second layer)", "nearest_neighbours_A": "3 Co at 1.88", "height_over_the_clean_slab's_outermost_atom_A": 1.26, "most_displaced_atom_of_the_slab": "Co, by 0.12 Å", "adatom's_Bader_charge_e": -0.96, "adatom's_Hirshfeld_moment_muB_along_the_top_layer's": 0.2, "change_in_the_work_function_eV": 0.15, "atoms_around_the_adatom_A": "O 0.00 0.00 0.00; Co 1.29 -0.75 -1.15; Co 0.00 1.49 -1.15; Co -1.29 -0.75 -1.15; Co -2.56 1.48 -1.28; Co 0.00 -2.95 -1.28; Co 2.56 1.48 -1.28; Co 1.25 0.72 -3.20; Co -1.25 0.72 -3.20; Co 0.00 -1.45 -3.20; Co 1.26 3.63 -1.27; Co 2.51 -2.91 -1.27; Co -1.26 3.63 -1.27; Co 3.77 -0.72 -1.27; Co -3.77 -0.72 -1.27; Co -2.51 -2.91 -1.27"}}, "in_the_other_searches": {"r²SCAN+rVV10": {"lowest site": {"place": "an fcc hollow (above no atom of the second layer)", "nearest_neighbours_A": "3 Co at 1.86", "size_of_the_adatom's_moment_muB": 0.27}, "saddle of the easiest hop": {"place": "a bridge", "nearest_neighbours_A": "2 Co at 1.80", "size_of_the_adatom's_moment_muB": 0.28}}}, "clean_surface": {"work_function_eV": {"RPBE": 4.82, "r²SCAN+rVV10": 5.2}, "top_layer's_d_band_centre_from_the_Fermi_level_eV": {"RPBE": {"Co": -1.34}}, "largest_Hirshfeld_moment_of_an_atom_muB": {"RPBE": 1.76, "r²SCAN+rVV10": 1.86}}, "free_atom": {"moment_muB": {"RPBE": 2.0, "r²SCAN+rVV10": 2.0}}, "run_times": ["r²SCAN+rVV10 relaxation of a bulk metal in the DFT code (1 atoms): 13 s on 8 vCPUs (AMD EPYC).", "r²SCAN+rVV10 relaxation of a clean slab (64 atoms): 470 s on 16 vCPUs (AMD EPYC).", "RPBE relaxation of a bulk metal in the DFT code (1 atoms): 6 s on 8 vCPUs (AMD EPYC).", "RPBE relaxation of a clean slab, 2 runs (64 atoms): 52 to 285 s each on 16 vCPUs (Intel Xeon).", "search for sites and paths on the learned potential PET-MAD-S v1.6.0 (65 atoms): 97 s on 8 vCPUs (Intel Xeon).", "RPBE single points that steer the search in the DFT code, 2 runs (65 atoms): 13 to 20 s each on one H100.", "search for sites and paths on the learned potential PET-MAD-S v1.6.0, corrected to the DFT points so far, 4 runs (65 atoms): 85 to 157 s each on 8 vCPUs (AMD EPYC, Intel Xeon).", "RPBE points that settle a minimum, and its search for lower states, in the DFT code, 2 runs (65 atoms): 30 to 39 s each on one H100.", "RPBE points that settle a saddle, and its search for lower states, in the DFT code (65 atoms): 37 s on one H100.", "RPBE single point of a clean slab, with the search for lower states, in the DFT code (64 atoms): 17 s on one H100.", "RPBE states of a free atom in the DFT code (1 atoms): 16 s on 8 vCPUs (AMD EPYC).", "RPBE single points for the adatom's vibrations in the DFT code, 2 runs (65 atoms): 27 to 36 s each on one H100.", "r²SCAN+rVV10 single point of a clean slab, with the search for lower states, in the DFT code (64 atoms): 577 s on 16 vCPUs (AMD EPYC).", "r²SCAN+rVV10 states of a free atom in the DFT code (1 atoms): 51 s on 8 vCPUs (AMD EPYC).", "r²SCAN+rVV10 points that settle a minimum, and its search for lower states, in the DFT code, 2 runs (65 atoms): 42 to 51 s each on one H100.", "r²SCAN+rVV10 points that settle a saddle, and its search for lower states, in the DFT code (65 atoms): 84 s on one H100.", "r²SCAN+rVV10 single points that steer the search in the DFT code (65 atoms): 13 s on one H100."]}